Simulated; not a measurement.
{"formula": "Pd8AgSn2", "space_group": "Immm", "property": "Bader charges", "method": {"name": "r²SCAN, with Bader's analysis of the density", "program": "our DFT code", "known_error": "In our tests on over 100 crystals, our DFT code's and VASP's mean charges of an element differed by 0.01 e in the median, and by about 0.3 e at most, in perchlorates, where our DFT code's match a calculation with all the electrons."}, "notes": ["Sites are numbered by element in the order of the structure's list, and are given only where an element's atoms differ by 0.05 e or more.", "A Bader charge is not an oxidation state: in a salt it's usually smaller, and in an alloy it also counts how the atoms share the space.", "Our own script averages the atoms' charges, and gives any maximum of the density on a bond between two like atoms of a non-metal or metalloid to those atoms.", "Electrons between the atoms, as in an electride, count as an atom's unless the density has a maximum there.", "The values leave out spin–orbit coupling."], "structure": {"cell": {"a": 4.168, "b": 7.267, "c": 12.021}, "sites": [["Pd", "4g", 0, 0.2909, 0], ["Pd", "4i", 0, 0, 0.1529], ["Pd", "8l", 0, 0.2295, 0.3404], ["Ag", "2b", 0, 0.5, 0.5], ["Sn", "4j", 0.5, 0, 0.3146]], "relaxed_in": "r²SCAN", "starting_structure": "a calculated one from the Alexandria database"}, "values": {"mean_charges_e": {"Pd": -0.23, "Ag": 0.11, "Sn": 0.87}, "charges_of_unlike_sites_e": {"Pd1": -0.22, "Pd2": -0.18, "Pd3": -0.27}, "mean_basin_volumes_Å3": {"Pd": 17.0, "Ag": 15.4, "Sn": 15.3}}, "ground_state": {"method": "r²SCAN", "program": "our DFT code", "energy_above_hull_meV_per_atom": 43, "magnetic_order": "none"}, "run_times": {"this_property": ["Our DFT code, r²SCAN single point with Bader charges (11 atoms, 480 k-points): 74 s on 4 vCPUs (Intel Xeon)."]}}